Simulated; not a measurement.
{"material": "amorphous Si₅₃B₄₇ at 2.150 g/cm³", "family": "covalent amorphous films", "design": {"base": "B", "second": "Si", "second_percent": 53, "third": null, "third_percent": 0, "fourth": null, "fourth_percent": 0, "packing": 91}, "nominal_atomic_percent": {"B": 47.0, "Si": 53.0}, "method": "One cell of this glass, which learned potentials quenched from the melt and DFT then relaxed. One cell's values scatter about the glass's. Springs hindered gas molecules from forming while it was hot, and where there is Si they also hinder any O from bonding to C or H. The density is an input. So fast a quench leaves far more dangling bonds than a real film has, and the composition may really crystallise or unmix. VASP then calculated the cells in r²SCAN+rVV10 at one k-point, without spin. A cell counts as relaxed if no force is over 0.15 eV/Å. A learned potential proposes how the ions follow a strain or a field, and directions in which it slides are pinned. That can leave one cell's modulus a fifth too high. The moduli are Voigt's averages, an upper bound. Neighbours are counted within 0.4 Å of the sum of their covalent radii but not across four-membered rings, and their means are over the atoms other than hydrogen. The mean bond length averages each kind of bond's median, and leaves out bonds to hydrogen. The formation energy is from the elements' crystals and molecules, whose runs had their own cutoff and k-meshes, with no correction. The electrons' responses are plain r²SCAN's. The spectrum is of independent electrons on a finer mesh, with the empty bands raised by HSE06's shift. The index is at 633 nm, from ε∞ in a finite field, with that spectrum's dispersion. A defect's absorption can pull a cell's index below √ε∞.", "check_against_measurements": {"summary": "Against measurements on deposited films, at their measured densities, this method's mean error, and its root-mean-square error in a change, were: Young's modulus 15% high and 31% (9 cases, and 4 with no value); index 31% high and 76% (10 cases, and 7 with no value); dielectric constant κ 4% low and 23% (13 cases, and 1 with no value). Over amorphous materials of all sorts, they were 1% high and 2% for 50 bond lengths, and 1% high and 13% for 53 coordination numbers. The index did no better than predicting no change. No formation energy or thermal conductivity was compared.", "properties": {"Young's modulus": {"bar": "missed, with an error in a change of 31%, against a bar of 22% and 143% for predicting no change", "least_change_taken_as_resolved": "37%"}, "dielectric constant κ": {"bar": "missed, with an error in a change of 23%, against a bar of 15% and 40% for predicting no change", "least_change_taken_as_resolved": "27%"}, "mean bond length": {"bar": "missed, with an error in a change of 2.7% among films, against a bar of 2% and 22% for predicting no change", "least_change_taken_as_resolved": "4%"}, "mean coordination number": {"bar": "missed, with an error in a change of 13% (15% among films), against a bar of 10% and 69% for predicting no change", "least_change_taken_as_resolved": "17%"}}, "failed": {"refractive index": "an error in a change of 76%, against a bar of 3.5% and 18% for predicting no change"}}, "atoms_in_the_cell": {"B": 46, "Si": 52}, "density_g_per_cm3": 2.15, "youngs_modulus_gpa": 148.885, "mean_coordination": 4.816, "mean_bond_length_angstrom": 2.045, "formation_energy_ev_per_atom": 0.294, "pressure_gpa": -2.26, "bulk_modulus_gpa": 85.267, "shear_modulus_gpa": 61.575, "failures": [], "structure_from_the_learned_potential": {"cubic_cell_side_angstrom": 11.478, "positions_angstrom": {"B": [[0.211, 9.218, 10.822], [0.205, 3.946, 6.304], [8.141, 11.261, 11.113], [3.527, 7.127, 8.08], [7.542, 3.878, 0.3], [5.913, 8.654, 8.744], [8.511, 8.849, 6.599], [5.111, 7.659, 7.458], [4.683, 8.655, 10.13], [10.133, 6.994, 5.137], [10.696, 11.125, 1.211], [9.058, 10.193, 9.587], [6.378, 6.931, 8.539], [9.117, 0.493, 9.791], [4.963, 6.022, 8.088], [10.411, 4.29, 0.286], [8.612, 9.579, 11.338], [3.795, 5.943, 9.395], [5.561, 5.862, 9.719], [10.848, 3.82, 3.189], [9.63, 0.781, 0.084], [10.952, 8.577, 4.898], [10.255, 8.258, 6.485], [3.259, 7.631, 9.762], [0.582, 11.082, 10.17], [9.908, 9.622, 3.943], [6.092, 7.557, 10.179], [9.909, 7.97, 3.661], [4.134, 8.807, 8.419], [7.987, 3.879, 1.951], [8.988, 7.174, 6.514], [10.049, 5.989, 0.195], [0.043, 0.679, 0.11], [8.646, 6.671, 0.678], [9.705, 3.86, 1.958], [10.573, 11.381, 8.987], [10.383, 9.403, 0.622], [0.751, 4.882, 2.837], [4.529, 6.898, 10.701], [8.782, 4.999, 0.884], [11.066, 9.778, 9.319], [9.986, 8.932, 10.413], [0.603, 10.473, 0.461], [10.659, 1.226, 10.147], [0.115, 3.83, 1.579], [9.092, 10.817, 1.027]], "Si": [[2.556, 0.154, 9.764], [7.704, 0.798, 8.341], [9.772, 11.323, 2.942], [2.54, 4.861, 3.696], [4.33, 6.437, 1.14], [5.014, 4.75, 6.549], [2.868, 2.358, 10.736], [2.732, 0.971, 2.298], [4.817, 1.335, 7.325], [8.313, 2.523, 6.864], [11.036, 5.124, 4.78], [5.863, 1.895, 9.379], [8.248, 6.302, 8.137], [10.478, 3.289, 9.869], [7.578, 9.805, 8.174], [1.673, 1.186, 4.386], [0.224, 6.471, 9.007], [2.961, 7.19, 4.353], [10.504, 2.304, 6.096], [1.94, 3.318, 5.424], [6.549, 4.094, 10.102], [5.842, 7.99, 2.078], [2.528, 10.305, 1.308], [1.182, 2.155, 0.918], [1.751, 10.96, 6.124], [1.781, 6.973, 7.099], [10.863, 1.822, 3.862], [11.094, 0.238, 7.052], [8.482, 4.013, 8.681], [1.398, 8.683, 5.405], [8.944, 2.576, 0.618], [4.451, 2.11, 1.062], [0.515, 4.307, 8.302], [6.58, 4.247, 3.409], [10.181, 7.672, 1.706], [3.499, 8.331, 2.33], [9.836, 10.159, 5.852], [4.458, 4.287, 2.259], [4.937, 6.917, 5.566], [3.5, 10.768, 7.76], [3.43, 3.195, 7.186], [8.194, 7.85, 4.77], [6.414, 3.123, 5.623], [2.73, 4.166, 9.208], [4.195, 10.407, 11.074], [6.029, 0.497, 11.279], [0.517, 6.061, 1.082], [6.484, 6.645, 3.856], [1.412, 7.53, 10.69], [9.565, 7.029, 9.968], [0.144, 8.546, 7.833], [7.327, 8.058, 0.219]]}}, "structure_relaxed_by_dft": {"cubic_cell_side_angstrom": 11.478, "positions_angstrom": {"B": [[0.279, 9.17, 10.761], [0.139, 3.893, 6.323], [8.142, 11.319, 11.211], [3.535, 7.114, 8.069], [7.393, 4.068, 0.378], [5.928, 8.649, 8.735], [8.553, 8.846, 6.596], [5.119, 7.655, 7.462], [4.695, 8.666, 10.137], [10.142, 6.974, 5.084], [10.884, 10.767, 1.514], [9.14, 10.165, 9.509], [6.395, 6.93, 8.546], [9.043, 0.486, 9.671], [4.982, 6.014, 8.105], [10.48, 4.241, 0.224], [8.779, 9.682, 11.331], [3.815, 5.936, 9.406], [5.576, 5.874, 9.724], [10.898, 3.813, 3.188], [9.399, 1.038, 11.298], [10.944, 8.585, 4.801], [10.282, 8.233, 6.436], [3.286, 7.624, 9.746], [0.465, 11.123, 10.203], [9.774, 9.597, 3.888], [6.117, 7.59, 10.185], [9.901, 7.932, 3.574], [4.113, 8.749, 8.459], [7.991, 4.016, 1.964], [8.983, 7.172, 6.475], [10.128, 5.948, 0.155], [11.171, 0.562, 0.249], [8.689, 6.632, 0.384], [9.706, 3.895, 1.958], [10.561, 11.342, 8.96], [10.575, 9.246, 0.59], [0.898, 4.781, 2.662], [4.551, 6.907, 10.724], [8.86, 4.927, 0.733], [11.16, 9.745, 9.27], [10.029, 8.928, 10.368], [0.604, 10.322, 0.513], [10.665, 1.182, 10.122], [0.088, 3.799, 1.508], [9.309, 11.156, 0.967]], "Si": [[2.48, 0.135, 9.879], [7.575, 0.76, 8.283], [9.682, 11.359, 2.953], [2.572, 4.839, 3.736], [4.348, 6.493, 1.183], [5.063, 4.768, 6.555], [2.788, 2.381, 10.822], [2.678, 0.964, 2.303], [4.138, 1.235, 8.196], [8.271, 2.478, 6.852], [10.896, 5.035, 4.858], [5.894, 1.851, 9.541], [8.246, 6.264, 8.089], [10.564, 3.267, 9.807], [7.582, 9.793, 8.148], [1.695, 1.199, 4.421], [0.2, 6.432, 9.041], [2.893, 7.153, 4.467], [10.451, 2.266, 6.075], [1.918, 3.329, 5.454], [6.528, 4.101, 10.102], [5.847, 8.114, 2.056], [2.528, 10.263, 1.338], [1.028, 2.047, 0.962], [1.713, 11.008, 6.155], [1.905, 6.816, 6.899], [10.914, 1.793, 3.856], [11.051, 0.238, 7.032], [8.47, 3.983, 8.676], [1.363, 8.788, 5.401], [8.818, 2.777, 0.517], [4.433, 2.135, 1.129], [0.523, 4.306, 8.27], [6.682, 4.454, 3.372], [10.31, 7.555, 1.66], [3.456, 8.322, 2.385], [9.853, 10.13, 5.816], [4.501, 4.35, 2.299], [4.918, 6.932, 5.564], [3.346, 10.598, 7.84], [3.446, 3.202, 7.182], [8.231, 7.818, 4.695], [6.82, 3.73, 5.584], [2.728, 4.177, 9.22], [4.21, 10.4, 11.137], [6.028, 0.484, 11.438], [0.654, 6.059, 1.045], [6.437, 6.776, 3.817], [1.463, 7.507, 10.639], [9.544, 7.052, 9.895], [0.206, 8.412, 7.781], [7.419, 8.134, 0.206]]}}, "run_times": ["melt and quenches on learned NEPs in LAMMPS, and an anneal on PET-MAD-S 1.6, 6 runs (98 to 102 atoms): 4,893 to 5,817 s each on 4 vCPUs (AMD EPYC).", "r²SCAN+rVV10 relaxation in VASP, 6 runs (98 to 102 atoms): 271 to 892 s each on 16 vCPUs (AMD EPYC, Intel Xeon).", "r²SCAN response to a field in VASP (98 atoms): 571 s on 16 vCPUs (Intel Xeon).", "r²SCAN+rVV10 force constants in VASP (98 atoms): 341 s on 16 vCPUs (Intel Xeon).", "r²SCAN+rVV10 elastic constants in VASP, 6 runs (98 to 102 atoms): 640 to 1,006 s each on 16 vCPUs (AMD EPYC, Intel Xeon).", "HSE06 levels in VASP, 4 runs (98 to 102 atoms): 50 to 81 s each on 16 vCPUs (AMD EPYC, Intel Xeon).", "r²SCAN optical spectrum in VASP, 4 runs (98 to 102 atoms): 179 to 299 s each on 16 vCPUs (AMD EPYC, Intel Xeon).", "r²SCAN response to a field in VASP, with no result, 3 runs: 26 to 53 s each on 16 vCPUs (AMD EPYC, Intel Xeon)."]}